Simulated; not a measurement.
{"formula": "HfZrAs2", "space_group": "P6_3mc", "property": "relaxed structure and formation energy", "method": {"name": "r²SCAN", "program": "dft", "known_error": "On compounds other than oxides and halides in our tests, it missed measured formation enthalpies by 0.06 eV per atom and volumes by 1.6% on average. Its competing phases and elements may have used any of our builds. Put on one zero, their energies agreed within 0.13 meV per atom in nine of ten, but about one magnetic run in fifty ended in another state."}, "notes": ["A learned potential took the relaxation's first steps, and DFT finished it. No distortion of lower symmetry was looked for, except any that an order of spins or orbitals brings, so the crystal may be unstable against one.", "The values with spin–orbit coupling rest on a further run, with no atom moved. All the others leave it out.", "The hull is built from a list of measured and predicted phases of these elements, in the same method. Most of those were relaxed by a learned potential and then loosely by DFT, which in a few left the potential's cell as it was.", "In our tests the cohesive energies of 22 transition metals missed by 0.4 eV per atom on average, and a compound carries its elements' errors in proportion.", "The states at the Fermi level are averaged over about 0.1 eV.", "A label such as As1 counts that element's sites, in the structure's order.", "The formation energy is relative to hcp Hf, ω-Zr (lower in r²SCAN than its usual form) and black As (not its usual form).", "Our list of phases has no other structure of this formula, so none was compared."], "structure": {"cell": {"a": 3.812, "c": 12.795}, "sites": [["Hf", "2b", "1/3", "2/3", 0], ["Zr", "2b", "1/3", "2/3", 0.266], ["As", "2a", 0, 0, 0.3852], ["As", "2b", "1/3", "2/3", 0.6308]], "relaxed_in": "r²SCAN", "before_relaxation": {"source": "a calculated one from the Open Quantum Materials Database", "space_group": "P6_3mc", "cell": {"a": 3.817, "c": 12.867}, "sites": [["Hf", "2b", "1/3", "2/3", 0], ["Zr", "2b", "1/3", "2/3", 0.2664], ["As", "2a", 0, 0, 0.3856], ["As", "2b", "1/3", "2/3", 0.6313]]}}, "values": {"formation_energy_eV_per_atom": -1.245, "energy_above_hull_meV_per_atom": 0, "cohesive_energy_eV_per_atom": 5.69, "band_gap_eV": 0.0, "states_at_fermi_level_per_eV_per_atom": 0.32, "unenhanced_sommerfeld_coefficient_mJ_per_K2_per_mol_of_atoms": 0.74, "density_g_per_cm3": 8.65, "volume_Å3_per_atom": 20.13, "magnetic_order": "none", "formation_energy_with_spin_orbit_eV_per_atom": -1.246, "band_gap_with_spin_orbit_eV": 0.0, "states_at_fermi_level_with_spin_orbit_per_eV_per_atom": 0.31, "dimensions_of_bonding": 3, "is_polar": true, "nearest_neighbours_Å": {"Hf–As": 2.65, "Zr–As": 2.68}, "neighbours": {"Hf": "6 As (3 at 2.65 and 3 at 2.76 Å) and 4 Zr (1 at 3.40 and 3 at 3.72 Å) [HfAs₆ octahedron]", "Zr": "6 As (3 at 2.68 and 3 at 2.80 Å) and 4 Hf (1 at 3.40 and 3 at 3.72 Å) [ZrAs₆ octahedron]", "As1": "3 Hf at 2.65 Å and 3 Zr at 2.68 Å", "As2": "3 Hf at 2.76 Å and 3 Zr at 2.80 Å"}, "shortest_distances_of_other_pairs_Å": {"Hf–Hf": 3.81, "Zr–Zr": 3.81}, "lowest_mixture_of_other_formulas": [{"formula": "Hf3ZrAs4", "space_group": "P3m1", "share_of_atoms": 0.5, "formation_energy_eV_per_atom": -1.198, "structure_is_from": "OQMD"}, {"formula": "HfZr3As4", "space_group": "P3m1", "share_of_atoms": 0.5, "formation_energy_eV_per_atom": -1.288, "structure_is_from": "OQMD"}], "energy_above_that_mixture_meV_per_atom": -2}, "notes_on_the_results": {"notes": ["Through its 6 As, Hf shares a face with 1 Zr, edges with 6 Hf and 3 Zr, and corners with 9 Zr. Through its 6 As, Zr shares a face with 1 Hf, edges with 3 Hf and 6 Zr, and corners with 9 Hf.", "The relaxed crystal is itself among the listed phases, one from OQMD.", "No lower state came from starting with parallel or opposed spins."]}, "run_times": {"relaxation_and_ground_state": ["The learned potential PET-MAD, first guess at the structure, which DFT may not use (8 atoms): 9 s on 4 vCPUs (AMD EPYC).", "r²SCAN single point, 9 runs (8 atoms): from 9 s (300 k-points, light settings) to 19 s (676 k-points) on 4 vCPUs (AMD EPYC), summing to 2.0 min.", "r²SCAN single point, 3 runs (16 atoms, spin-polarised, light settings): from 16 s (162 k-points) to 24 s (150 k-points) on 16 vCPUs (AMD EPYC), summing to 62 s.", "r²SCAN relaxation (8 atoms, 300 k-points, 5 steps): 22 s on 4 vCPUs (AMD EPYC).", "r²SCAN single point with band energies (8 atoms, 300 k-points, bands at 152 k-points): 31 s on 4 vCPUs (AMD EPYC).", "r²SCAN single point with density of states (8 atoms, 192 k-points, 1,536-point k-mesh for the density of states): 27 s on 4 vCPUs (AMD EPYC).", "r²SCAN+SOC single point with density of states (8 atoms, 192 k-points, 1,536-point k-mesh for the density of states): 26 s on 16 vCPUs (AMD EPYC).", "Together these used 37 vCPU-minutes."]}}